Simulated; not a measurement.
{"formula": "MnRu4Ga3", "space_group": "I4/mmm", "property": "orbital make-up of the electronic states", "method": {"name": "r²SCAN, with Löwdin's projections of the states", "program": "our DFT code", "known_error": "In our tests on 61 crystals, our DFT code and VASP agreed within 0.05 eV on a centre and 1 point on a share nine times in ten, but another choice of orbitals often changes a share by 10 to 60% of itself, and typically moves a centre by 0.1 eV, or by 0.3 for an early metal's d and 0.7 for a metal's p."}, "notes": ["Our DFT code projects the states on free atoms' orbitals, made orthogonal by Löwdin's method, and our own script averages over energy, so counts and shares are approximate.", "A shell's centre is the mean energy of the middle 80% of its filled states, over all its element's atoms, and its marks are the means around their 10% and 90% points. Its count includes its share of the bonds, so a formally empty shell has one too.", "Energies are from the Fermi level, and states are counted down to −12 eV, or −17 for Ga 4s and Ga 4p. A shell may have gaps between its marks, so its centre is a mean and needn't be a level. Weight in a distant band can pull a mark far out, and the centre too.", "Densities of states are of both spins, and are converged to about 5%, except beside narrow peaks and in dips. Those at the Fermi level are averaged over about 0.1 eV, so beside a steep edge they take in its tail.", "The rest of the states lies in shells that aren't named, such as most elements' outer s, or in no orbital, as between the atoms. Most metals' empty p shells aren't projected on, so their neighbours' counts and shares take in part of that weight.", "The remaining notes are on the crystal's structure and ground state.", "r²SCAN can give a metal moments that are too large, or that the real one lacks, and can choose the wrong order."], "values": {"filled_shells": {"Mn 3d": {"electrons_per_atom": 5.5, "centre_eV": -2.71, "lower_mark_eV": -4.5, "upper_mark_eV": -1.1}, "Ru 4d": {"electrons_per_atom": 7.4, "centre_eV": -2.27, "lower_mark_eV": -4.9, "upper_mark_eV": -0.5}, "Ga 4s": {"electrons_per_atom": 1.0, "centre_eV": -7.42, "lower_mark_eV": -9.4, "upper_mark_eV": -3.7}, "Ga 4p": {"electrons_per_atom": 2.1, "centre_eV": -3.83, "lower_mark_eV": -7.4, "upper_mark_eV": -1.1}}, "states_at_the_fermi_level_per_eV_per_atom": 0.7, "mean_states_per_eV_per_atom_in_ranges_from_the_fermi_level": {"−1.5 to 0 eV": 1.13, "−0.3 to 0 eV": 0.84, "0 to 0.3 eV": 0.49, "0 to 1.5 eV": 0.39}, "shares_at_the_fermi_level_percent": {"Ru 4d": 83, "Ga 4p": 6, "Mn 3d": 5, "Ga 4s": 1, "the rest": 4}, "states_at_the_fermi_level_per_eV_per_atom_of_its_element": {"Mn 3d": 0.31, "Ru 4d": 1.17, "Ga 4s": 0.016, "Ga 4p": 0.11}}, "structure": {"cell": {"a": 4.226, "c": 11.978}, "sites": [["Mn", "2a", 0, 0, 0], ["Ru", "8g", 0, 0.5, 0.1249], ["Ga", "2b", 0, 0, 0.5], ["Ga", "4e", 0, 0, 0.2496]], "relaxed_in": "r²SCAN", "starting_structure": "a calculated one from the Alexandria database"}, "ground_state": {"method": "r²SCAN", "program": "our DFT code", "energy_above_hull_meV_per_atom": 0, "magnetic_order": "antiferromagnetic"}, "notes_on_the_results": {"notes": ["Within 1.5 eV of the Fermi level the density of states, per eV and atom and averaged over about 0.1 eV, is highest (1.66) at the lower end of that range. Within 1.5 eV of the Fermi level it is lowest (0.27) at +1.35 eV."]}, "run_times": {"this_property": ["Our DFT code, r²SCAN single point with density of states (32 atoms, 147 k-points, 864-point k-mesh for the density of states, spin-polarised): 4.0 min on 16 vCPUs (AMD EPYC)."]}}